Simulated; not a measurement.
{"film": "amorphous In–Ga–Zn oxide (In:Ga:Zn = 4:1:1)", "defect": "one added Cl", "method": "Plane-wave PAW DFT in our DFT code, at the one k-point (¼, ¼, ¼) and at the film's own fixed lattice. r²SCAN found the structures, with the middle of a smooth cutoff at 330 eV in the searches and then at 540 eV. HSE06, DD-PBE0 and HISS are single points at those structures, at 510 eV. DD-PBE0 has 1/ε∞ = 0.257 of exact exchange, by the film's calculated ε∞, and HISS is a double range-separated hybrid. An even number of electrons was relaxed without spin, and then tested for a lower magnetic state in r²SCAN, but not in the hybrids. \"HSE06, relaxed\" is no single point, but has each structure converged again in HSE06. At each charge DFT relaxed starting structures about the site. Where a first round of those gave a form of the wanted sort, with an even number of electrons, a learned potential proposed more. The lowest form of that sort was taken, which needn't be the lowest in the cell. Where hops were searched, it then settled, step by step, into any lower minimum that it reaches with its charge kept, either over less than 0.2 eV or, if that minimum is no hop away, by a way no higher than its lowest hop. The film wasn't annealed about it. Only the ion Cl⁻ was searched, between the film's atoms or in the place of an O that it pushes out. The first starts lay within about 3.5 Å of the chosen O, and were followed wherever they relaxed to. A formation energy has the Fermi level at the same method's conduction edge, counts Cl from ½Cl₂ at rest, and has Kumagai and Oba's correction for a charge's images. A site that has no such form, as one that traps nothing, has no value. Two sites that lead to one form count once. Each quantity is over the sites that have it in all the methods shown, if there are at least four, and a method that lacks over a fifth of its sites isn't shown. Any groups are by the metals about the defect's anion, or for a level or a filling about the O that was taken out.", "film's_making": "The film is modelled by 7 cubic, periodic and stoichiometric cells of 174 atoms, with no surface and no hydrogen of their own. A learned potential cooled each from a melt, at 10 K/ps from 1,900 to 700 K, at no pressure. 1 more of this film's cells was dropped for beginning to crystallise. r²SCAN relaxed the cells to zero pressure, though a cube keeps a shear stress of about 1 GPa, and aged them: it put a vacancy (neutral, and +2) or a proton at each O, or a hydride beside each metal atom, relaxed, undid that and relaxed again, and kept any form that was over 0.04 eV lower with no O–O or metal–metal bond. A wider search can still find lower ones. A sputtered or ALD film isn't made so, and its structure may differ.", "known_errors": {"levels": "At 30 sites of ten such defects in three compositions, r²SCAN's search was repeated with up to twice the starts and other random shakes. Of their 55 forms, 51 kept their energy within 0.05 eV. The other four differed by 0.3 to 0.5 eV (20 to 35% of r²SCAN's mean gap), two each way, so a search can miss a lower form. In cells four times as large, relaxed again in r²SCAN at the lower cutoff and with no new search, 55 formation energies moved by 0.13 eV, and 39 levels by 0.12 (root mean squares; both about 9% of that gap). Those of charged added O, of two holes and of two trapped electrons moved by up to 0.5. At the same structures, 16 r²SCAN levels differed in VASP by 0.04 eV, and 47 formation energies by 0.08 (root mean squares; 3 and 6% of that gap)."}, "lab_check": {"levels": "No energy or level of this defect in an amorphous film was compared with a measurement, so those and their trends with composition are unchecked. In crystals, the enthalpies of making ZnCl₂, GaCl₃ and InCl₃ from their metals' oxides and Cl₂, with O₂ given off, were compared with measured ones, at 298 K and with r²SCAN's harmonic modes. HSE06's were 0.06 eV off for each Cl (a root mean square; 25% of these small enthalpies), within our bar of 0.2 eV, r²SCAN's 28%, DD-PBE0's 24% and HISS's 9%. HSE06's changes between metals were off by 12% of the measured changes, within our bar of 50%. None has dispersion, which would lower these open crystals, so errors may cancel there. HSE06's gap of amorphous InGaZnO₄ is 21% under measured ones, and DD-PBE0's and HISS's are 8 to 9% over."}, "density_g/cm³": 6.37, "sites": "7 in 7 cells, each an O that was chosen at random, apart from its cell's others", "of_which_are_in_a_lower_form_of_their_cell,_to_which_the_defect_led,_and_needn't_be_typical": 1, "of_which_had_their_hops_searched,_and_so_could_settle_lower": 7, "mean_gap_eV": {"r²SCAN": 1.19, "HSE06": 2.22, "DD-PBE0": 2.97, "HISS": 3.12, "HSE06, relaxed": 2.29}, "the formation energy at charge −1, in eV": {"sites": 6, "mean": {"r²SCAN": -0.71, "HSE06": -0.59, "DD-PBE0": -0.95, "HISS": -1.24, "HSE06, relaxed": -0.64}, "standard_deviation": {"r²SCAN": 0.17, "HSE06": 0.28, "DD-PBE0": 0.28, "HISS": 0.46, "HSE06, relaxed": 0.28}, "least": {"r²SCAN": -0.92, "HSE06": -0.99, "DD-PBE0": -1.36, "HISS": -1.92, "HSE06, relaxed": -1.03}, "most": {"r²SCAN": -0.52, "HSE06": -0.22, "DD-PBE0": -0.58, "HISS": -0.68, "HSE06, relaxed": -0.26}}}